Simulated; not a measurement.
{"formula": "Mg3N2", "space_group": "R-3c", "property": "Seebeck coefficient against doping and temperature", "of": {"carriers": "electrons"}, "method": {"name": "Boltzmann equation at a constant relaxation time, on r²SCAN's bands with spin–orbit coupling", "program": "The DFT code and BoltzTraP2 26.3.1", "known_error": "In our only tests with gaps over 1 eV in r²SCAN, on three oxides and TiCoSb, whose gaps reach 2.2 eV, it fell short of all 14 measured coefficients, typically by a third."}, "notes": ["BoltzTraP2 interpolated the bands from 163 k-points that symmetry leaves distinct, and misses further points near the edges by about 3 meV.", "Each mass is that of one parabolic band with as many electrons and the same conductivity or Seebeck coefficient.", "The values without an axis are for grains of all orientations side by side.", "While one sign of carrier conducts, the coefficient depends on how the relaxation time changes with energy, and not on its length. The second set of values has scattering in proportion to the density of states, which in doped crystals missed measurements by more, nearly always falling short, and sometimes had the wrong sign.", "The highest power factor is sought among the dopings of 10¹⁷ to 10²¹ per cm³ that give the coefficient the carriers' own sign, and leave the Fermi level within 0.5 eV of the gap.", "Doping only moves the Fermi level in the static crystal's bands, which is crude at 10²¹ per cm³. Phonon drag and polarons are left out, and whether the crystal can be so doped or so heated isn't calculated.", "The remaining notes are on the crystal's structure and ground state.", "The gap in r²SCAN is typically 20 to 30% too narrow, by our tests."], "caution": "Some of these results are doubtful; see the notes after them.", "structure": {"cell": {"a": 5.386, "c": 14.277}, "sites": [["Mg", "18e", 0.2988, 0, 0.25], ["N", "12c", 0, 0, 0.1449]], "relaxed_in": "r²SCAN", "starting_structure": "a calculated one from the Alexandria database"}, "values": {"net_doping_per_cm3": [1e+18, 1e+19, 1e+20, 1e+21], "seebeck_coefficient_microvolt_per_K": {"300 K": [-294, -121, -32, null], "600 K": [-384, -196, -63, null], "900 K": [-439, -246, -92, null]}, "seebeck_coefficient_with_scattering_by_density_of_states_microvolt_per_K": {"300 K": [-244, -84, -14, null], "600 K": [-332, -148, -31, null], "900 K": [-383, -193, -50, null]}, "seebeck_coefficient_by_axis_microvolt_per_K": {"a": {"300 K": [-294, -122, -33, null], "600 K": [-385, -197, -64, null], "900 K": [-440, -248, -94, null]}, "c": {"300 K": [-293, -120, -31, null], "600 K": [-382, -194, -61, null], "900 K": [-437, -244, -90, null]}}, "conductivity_over_relaxation_time_1e18_per_ohm_m_s": {"300 K": [0.13, 1.3, 11, null], "600 K": [0.13, 1.2, 10, null], "900 K": [0.12, 1.2, 10, null]}, "conductivity_over_relaxation_time_by_axis_1e18_per_ohm_m_s": {"a": {"300 K": [0.11, 1.1, 9.4, null], "600 K": [0.11, 1.1, 9.3, null], "900 K": [0.1, 1.0, 9.1, null]}, "c": {"300 K": [0.17, 1.6, 13, null], "600 K": [0.16, 1.6, 13, null], "900 K": [0.15, 1.5, 13, null]}}, "fermi_level_above_the_conduction_band_bottom_eV": {"300 K": [-0.02, 0.07, 0.33, null], "600 K": [-0.1, 0.04, 0.32, null], "900 K": [-0.2, -0.01, 0.31, null]}, "conductivity_mass_in_electron_masses": {"300 K": [0.21, 0.22, 0.27, null], "600 K": [0.22, 0.23, 0.27, null], "900 K": [0.24, 0.24, 0.28, null]}, "seebeck_mass_in_electron_masses": {"300 K": [0.21, 0.21, 0.23, null], "600 K": [0.21, 0.22, 0.23, null], "900 K": [0.22, 0.22, 0.23, null]}, "highest_power_factor_over_relaxation_time_1e10_W_per_m_K2_s": {"300 K": 1.9, "600 K": 5.2, "900 K": 9.3}, "doping_at_that_power_factor_per_cm3": {"300 K": 9e+18, "600 K": 2e+19, "900 K": 5e+19}, "seebeck_coefficient_at_that_power_factor_microvolt_per_K": {"300 K": -130, "600 K": -137, "900 K": -135}, "gap_of_these_bands_eV": 1.82}, "ground_state": {"method": "r²SCAN", "program": "dft", "energy_above_hull_meV_per_atom": 56, "magnetic_order": "none"}, "notes_on_the_results": {"notes": ["The bands have a gap of 1.82 eV, against a gap of 1.82 eV without spin–orbit coupling.", "Within 0.3 eV of their bottom, the conduction bands have minima at Γ (one valley).", "A null Seebeck coefficient at one doping is where the Fermi level would lie over 0.5 eV beyond the gap, which wasn't calculated.", "The remaining notes are on the crystal's structure and ground state.", "The crystal lies 56 meV per atom above another structure of this formula, one from the Materials Project in space group Ia-3."]}, "run_times": {"this_property": ["r²SCAN+SOC single point with band energies, 3 runs (10 atoms, 108 k-points): from 7 s (bands at 41 k-points) to 13 s (bands at 44 k-points) on 16 vCPUs (Intel Xeon), summing to 32 s.", "r²SCAN+SOC single point with band energies (10 atoms, 108 k-points, bands at 3 k-points): 20 s on 4 vCPUs (Intel Xeon).", "BoltzTraP2, band interpolation and Boltzmann transport (10 atoms, 7 bands, 163 irreducible k-points): 16 s on 4 vCPUs (AMD EPYC).", "BoltzTraP2, band interpolation and search for valleys (10 atoms, 7 bands, 163 irreducible k-points): 12 s on 4 vCPUs (AMD EPYC).", "Together these used 12 vCPU-minutes."]}}